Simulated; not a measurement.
{"material": "amorphous Zn₇₆Ga₂₄ oxide", "nominal_atomic_percent": {"Ga": 11.32, "O": 52.83, "Zn": 35.85}, "how_its_cells_were_made": "The learned potential PET-MAD-S 1.6 cooled 6 melts of about 102 atoms (starting temperature 2900 to 3300 K) at 63 to 73 K/ps, with its pressure corrected to DFT's, to 45% of their starting temperature, and then to 300 K in a few ps. VASP, in r²SCAN+rVV10 without spin, then relaxed each glass's atoms and volume at 0 K. Springs kept the hot anions from pairing. So fast a quench leaves more disorder than a real glass has, and the composition may really crystallise or unmix.", "cell": "Number 2 of 6. One cell's values scatter about the glass's.", "atoms_in_the_cell": {"Ga": 12, "O": 55, "Zn": 37}, "structure": {"method": "A learned potential's quench, last relaxed in r²SCAN+rVV10 by our DFT code.", "cubic_cell_side_angstrom": 10.828, "positions_angstrom": {"Ga": [[8.96, 0.1, 1.62], [9.1, 0.75, 7.77], [2.57, 0.43, 3.48], [7.31, 2.46, 2.46], [3.39, 1.44, 9.55], [7.59, 6.49, 10.26], [0.14, 5.17, 3.74], [3.47, 9.24, 8.75], [7.76, 5.54, 2.46], [2.21, 7.36, 2.78], [0.53, 1.67, 0.42], [1.13, 5.75, 6.85]], "O": [[0.92, 8.2, 1.5], [0.73, 0.47, 3.9], [9.63, 5.66, 2.45], [4.56, 8.9, 10.18], [1.91, 0.86, 10.42], [3.74, 10.42, 4.7], [5.55, 3.8, 8.78], [3.73, 7.23, 4.41], [6.62, 9.45, 4.96], [7.73, 10.49, 0.36], [5.68, 9.21, 2.23], [8.41, 7.77, 0.62], [3.7, 0.15, 8.27], [7.25, 2.68, 0.59], [0.58, 7.1, 7.98], [9.07, 8.27, 5.6], [8.25, 4.9, 9.37], [8.87, 1.56, 2.71], [6.24, 6.34, 6.38], [6.89, 9.39, 8.01], [1.48, 8.54, 4.0], [0.5, 6.23, 5.21], [10.82, 4.48, 7.58], [6.99, 6.97, 3.36], [5.52, 1.43, 6.21], [10.47, 2.78, 10.07], [10.53, 1.78, 7.19], [8.64, 7.42, 8.91], [8.38, 0.47, 6.12], [2.9, 5.25, 7.02], [5.86, 1.46, 3.0], [6.83, 5.55, 0.88], [3.75, 6.95, 1.72], [7.75, 3.81, 6.64], [10.69, 0.05, 1.03], [4.77, 1.04, 10.79], [10.45, 3.62, 4.55], [0.64, 2.92, 1.75], [9.06, 9.55, 2.91], [5.94, 6.59, 9.35], [3.89, 8.27, 7.25], [4.73, 4.05, 5.37], [2.38, 1.82, 5.91], [3.26, 2.09, 3.22], [2.73, 2.91, 8.64], [7.77, 1.63, 8.77], [4.2, 3.73, 0.75], [1.15, 9.63, 6.42], [1.57, 5.56, 2.59], [3.02, 5.83, 10.17], [2.86, 10.28, 1.93], [1.82, 8.89, 9.58], [7.25, 4.04, 3.41], [0.01, 5.93, 10.57], [9.66, 10.01, 8.58]], "Zn": [[2.97, 8.75, 5.49], [5.08, 7.49, 3.05], [6.63, 4.4, 5.21], [3.74, 0.58, 6.43], [10.67, 2.14, 3.38], [6.83, 5.16, 7.95], [5.72, 7.86, 7.86], [8.58, 3.1, 9.95], [0.16, 8.17, 5.41], [1.62, 9.82, 0.46], [0.28, 9.6, 2.86], [3.1, 3.41, 6.47], [6.44, 2.52, 7.5], [0.78, 2.88, 8.45], [5.51, 10.44, 3.75], [9.91, 5.85, 8.77], [4.74, 2.35, 4.46], [4.49, 7.05, 10.67], [10.18, 7.17, 1.15], [4.51, 10.01, 0.91], [5.91, 4.05, 10.78], [3.74, 4.58, 8.95], [0.16, 4.45, 0.82], [8.56, 10.05, 4.71], [3.06, 5.07, 1.34], [1.52, 6.93, 9.77], [8.34, 9.2, 9.88], [4.28, 6.0, 5.76], [7.48, 8.57, 2.11], [8.58, 8.59, 7.39], [6.52, 10.62, 6.57], [9.64, 3.46, 6.3], [7.2, 7.58, 5.2], [6.65, 1.03, 10.35], [0.51, 9.13, 8.15], [4.28, 2.04, 1.63], [0.82, 0.68, 5.96]]}}, "density": {"method": "The volume that VASP's r²SCAN+rVV10 gave after the learned potential's quench.", "known_error": "It was 4% from the measured density (root mean square) in 45 oxide glasses and dense films.", "g_per_cm3": 5.41}, "thermal_conductivity": {"method": "Calculated by the harmonic theory of Allen and Feldman, in r²SCAN+rVV10 without spin, by our plane-wave PAW DFT code. That relaxed the cell's atoms again at its volume, to 0.003 eV/Å, and found its force constants by perturbation theory, at 500 eV and Γ. They were interpolated to 4×4×4 wavevectors, with the long-ranged forces of the Born charges. A mode's diffusivity sums its couplings to the others by the heat flux, and we gave that sum's delta function a Gaussian's standard deviation of 0.9 meV, which is four spacings of the lower half of the modes. The modes have Bose–Einstein statistics, and the structure is frozen at every temperature. Anharmonicity, the long free paths of sound waves, any electrons' heat and a film's interfaces are left out.", "known_error": "It usually reads low, and it failed its check on films. For about 55 bulk oxide glasses at room temperature, it gave a median 0.8 of the measured value, and 0.65 to 1.1 for eight in ten. About a quarter of those were measured as diffusivities, which we multiplied by our own heat capacities. For 19 oxide and nitride films the median was 0.8 too, but that range was 0.5 to 1.6, and it predicted the changes between one laboratory's films no better than assuming none. In–Zn and In–Ga–Zn oxides read 0.45 to 0.75, and no oxide of Hf or Zr could be checked. Other temperatures are nearly unchecked, and the cold values can be much lower still, as Si₃N₄'s was at 100 K.", "at_300_k_w_per_m_k": 0.803, "along_x_y_and_z_at_300_k_w_per_m_k": [0.767, 0.822, 0.818], "by_temperature_w_per_m_k": {"100 K": 0.499, "150 K": 0.629, "200 K": 0.711, "250 K": 0.766, "300 K": 0.803, "400 K": 0.847, "500 K": 0.871, "600 K": 0.885}}, "dielectric_response": {"method": "Perturbation theory in r²SCAN+rVV10 by our DFT code, on a shifted 2×2×2 mesh, with the ions' part from the harmonic modes at Γ. One soft mode can dominate that part in a cell.", "known_error": "These weren't themselves checked against measurements. In 356 oxide cells both constants were a median 2% above those of a method in VASP, whose static constant erred by about 25% against measured oxides. That one was 1.6 to 1.8 times too high for five of nine films with much La or Zr, and only 0.4 to 0.6 of the four highest measured constants, those of Nb₂O₅, SrTa₂O₆, LaLuO₃ and a bismuth borate.", "electronic_dielectric_constant": 3.99, "static_dielectric_constant": 13.3, "mean_born_charges_e": {"Ga": 2.81, "O": -2.02, "Zn": 2.1}}, "run_times": ["r²SCAN+rVV10 relaxation, perturbation theory with a field and Allen–Feldman sums in our DFT code (104 atoms): 759 s on 16 vCPUs (AMD EPYC)."]}